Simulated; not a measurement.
{"title": "Electromigration barriers: the Si vacancy on Ta2Si(110)", "crystal": {"formula": "Ta2Si", "structure": "CuAl2 type", "space group": "I4/mcm (140)", "r²SCAN conventional cell's edges in Å, and its angles": [6.166, 6.166, 5.051, 90.0, 90.0, 90.0]}, "face": "An ideal cut, bare and relaxed, with no search for a reconstruction or segregation. It has Si and Ta outermost. Of this plane's 4 ideal cuts it's the lowest in r²SCAN, at the exact composition. Those cuts are all between whole layers. A face with only part of its top layer wasn't among them, and can be lower.", "method": "Plane-wave PAW DFT, in a periodic slab of 60 atoms, 9.1 Å thick, with its lowest layers held, about 15 Å of vacuum and a dipole correction, at the perfect crystal's lattice at 0 K, with no spin–orbit coupling or zero-point energy. The learned potential PET-MAD proposed the starting structures, and gives none of the values. Structures and vibrations are r²SCAN's, without spin, with 0.25 eV of Gaussian smearing and k-points about 0.21 Å⁻¹ apart. Energies are single points on an interpolated mesh that is twice as fine, extrapolated from 0.15 eV of smearing to none, each with a search for lower electronic and magnetic states at 0.31 Å⁻¹. PBEsol and RPBE take those structures, scaled to their own volumes of the crystal. The smooth cutoff's middle is 360 eV in r²SCAN and 360 eV in the others. The vibrations of form 2, form 3 and the saddle of hop 3 were run separately, in 12 minutes on an H100, and aren't among its listed runs.", "lab_check": "This method missed its lab check. The main method differed from 11 measured barriers of a metal's own adatom, on faces of Al, Cu, Ir, Rh and W, by 22% on average (9 too high), and gave no value for 1 more. Our limit for passing is 20%. Vacancies, formation energies and compounds' faces are unchecked.", "our_tests": "In r²SCAN, on pure metals, larger slabs moved 47 defects' easiest barriers on average by 5% of their mean size (0.29 eV at most, and 8 by over 10%), their formation energies by 10% (0.22 eV, and 22), and 39 activation energies by 4% (0.28 eV, and 7). Denser k-points moved barriers and activation energies by under 1% on average, and δD's prefactor by up to twofold. Compounds' faces weren't tested so. A search can miss a lower form or route. ", "about": "As this defect travels it carries 1 Si atom the other way. A migration barrier is the highest saddle of the lowest route found on which the defect advances without end, over the lowest form that has the same atoms, which needn't lie on that route. How much it carries depends on its number too, so the activation energy adds its formation energy, with atoms taken from or given to the bulk. That is an effective energy at 300 °C, with the chemical potentials that the bulk's single defects set at the exact composition. δD is its number per area in equilibrium, with its vibrations' entropy, times its diffusion coefficient and an atom's volume, on a terrace with no steps or thermal expansion. Neither δD nor the activation energy is given where it forms for under 0.15 eV in this slab, since a face with so cheap a defect wouldn't stay as it was cut. Rates are from classical harmonic transition-state theory, with the forms in equilibrium with each other, and are poor for barriers under about 0.15 eV. All methods use r²SCAN's vibrations of all the free atoms, in which any mode under 0.7 THz counts as that, but for a saddle's unstable one. Diffusion is that of a walk on the listed hops. A hop with no prefactor of its own takes that of r²SCAN's limiting one, and a form with no vibrations of its own takes the entropy of r²SCAN's lowest. The walk's count of parallel paths can be threefold off. The temperatures stand for a working chip, an accelerated test and the hottest step in making its wiring, at zero pressure. The current's force isn't calculated here. Lengths are in Å, volumes in Å³, charges in e and moments in μB. Bader charges are rough, and are left out where the program found their basins unstable. In r²SCAN the Si vacancy on (110) rests at 0 K as Ta vacancy and Ta on Si's site, which is 0.10 eV lower, and its barrier counts from there.", "search": {"about": "The potential tried hops of near atoms of either element into an empty site, and of two in a chain where one alone fell back. The defect had to stay within about 5 Å across, with at most three further misplaced atoms or empty sites, and no deeper than 1.6 Å. It sought no saddle over 7 eV. r²SCAN screened the likely hops by single points, and refined the lowest routes by climbing-image elastic bands.", "on the potential": {"forms": 16, "elastic bands": 39}, "in r²SCAN": {"single points": 12, "relaxations": 5, "elastic bands": 3}}, "supercell": [[10.0775, 0.0, 0.0], [-5.0135, 8.7418, 0.0], [0.0, 0.0, 24.0]], "top layers of the clean face, in r²SCAN": {"Si": {"mean Bader charge": -0.9}, "Ta": {"mean Bader charge": 0.58}}, "forms, with energies over each method's lowest": [{"form": 1, "energy, eV": {"r²SCAN": 0.0, "PBEsol": 0.0, "RPBE": 0.0}, "in r²SCAN": {"parts": [{"part": "Ta vacancy", "site's depth under the top": 0.0, "neighbours": {"Ta": "1 at 2.32, 1 at 2.80, 1 at 2.84, 2 at 2.91", "Si": "2 at 2.50, 1 at 2.56"}, "neighbours in the perfect cell": {"Si": "4 at 2.53", "Ta": "2 at 2.81, 2 at 2.91"}, "neighbours' mean Bader charges": {"Ta": 0.52, "Si": -0.99}}, {"part": "Ta on Si's site", "site's depth under the top": 0.2, "neighbours": {"Si": "2 at 2.57", "Ta": "2 at 2.72, 1 at 2.85, 1 at 2.90, 1 at 2.99"}, "Bader charge": 0.13}], "the parts' distances from each other, from an antisite's lattice site": [2.53], "structure": {"elements, in order": "Si8Ta16Si15Ta20", "positions": [[1.899, 3.2782, 6.5], [0.633, 1.0927, 6.5], [-0.6078, 7.6491, 6.5], [-1.8738, 5.4636, 6.5], [6.9377, 3.2782, 6.5], [5.6717, 1.0927, 6.5], [4.4309, 7.6491, 6.5], [3.1649, 5.4636, 6.5], [-0.6204, 3.2782, 7.2539], [4.3864, 0.3779, 8.68], [1.9183, 1.8076, 8.68], [-0.6204, 3.2782, 10.1062], [-3.1272, 7.6491, 7.2539], [1.8796, 4.7488, 8.68], [-0.5885, 6.1785, 8.68], [-3.1272, 7.6491, 10.1062], [4.4183, 3.2782, 7.2539], [9.4251, 0.3779, 8.68], [6.957, 1.8076, 8.68], [4.4183, 3.2782, 10.1062], [1.9116, 7.6491, 7.2539], [6.9184, 4.7488, 8.68], [4.4503, 6.1785, 8.68], [1.9116, 7.6491, 10.1062], [0.6215, 1.0925, 10.8923], [1.8976, 3.2808, 10.8767], [0.595, 1.0547, 15.3012], [-1.868, 5.4627, 10.8865], [-0.6122, 7.6573, 10.8796], [-0.6239, 7.6372, 15.4382], [-1.8229, 5.4439, 15.3149], [5.6647, 1.094, 10.8822], [6.9407, 3.2738, 10.8856], [6.9743, 3.2633, 15.2986], [5.6895, 1.1035, 15.3913], [3.1792, 5.4646, 10.8916], [4.4364, 7.644, 10.8806], [4.4557, 7.6531, 15.47], [3.1787, 5.4275, 15.3388], [3.1411, 1.0984, 11.6536], [0.6523, 2.5694, 13.1188], [-1.8441, 3.9862, 13.0975], [3.129, 1.1392, 14.4373], [1.6981, 3.3452, 15.6511], [0.6637, 5.4835, 11.6145], [-1.9157, 6.9555, 13.0833], [-4.3431, 8.3346, 13.0885], [0.6382, 5.4677, 14.3264], [-3.1024, 7.6253, 15.6953], [8.177, 1.0742, 11.6491], [5.6122, 2.5813, 13.0849], [3.1616, 3.976, 13.1208], [8.2002, 1.113, 14.3864], [4.4146, 3.2595, 15.7291], [5.6977, 5.455, 11.6649], [3.1651, 6.9498, 13.1078], [0.6538, 8.3765, 13.1039], [5.7116, 5.4525, 14.4453], [1.9055, 7.6443, 15.5357]]}}}, {"form": 2, "energy, eV": {"r²SCAN": 0.07, "PBEsol": 0.03, "RPBE": 0.09}, "in r²SCAN": {"parts": [{"part": "Ta vacancy", "site's depth under the top": 0.0}, {"part": "Ta on Si's site", "site's depth under the top": 0.2}], "the parts' distances from each other, from an antisite's lattice site": [4.38], "its vibrations' entropy over form 1's, in k": -0.7, "its share of these defects at 300 °C": 0.09}}, {"form": 3, "energy, eV": {"r²SCAN": 0.1, "PBEsol": 0.13, "RPBE": 0.11}, "in r²SCAN": {"parts": [{"part": "Si vacancy", "site's depth under the top": 0.2}], "its vibrations' entropy over form 1's, in k": 0.8, "its share of these defects at 300 °C": 0.13}}, {"form": 4, "energy, eV": {"r²SCAN": 1.84, "PBEsol": 1.85, "RPBE": 1.7}, "in r²SCAN": {"parts": [{"part": "Si vacancy", "site's depth under the top": 0.2}, {"part": "Si vacancy", "site's depth under the top": 0.2}, {"part": "Si adatom", "height over the top": 1.12, "straight beneath": "Ta, 2.6 down", "neighbours": {"Ta": "1 at 2.54, 1 at 2.58, 1 at 2.81", "Si": "1 at 2.73, 1 at 2.74"}}], "the parts' distances from each other": [4.36, 2.95, 2.93]}}], "hops, with energies likewise": [{"hop": 1, "from form": 3, "to form": 3, "moves": ["Si goes 2.52 Å, from Si's site to Si's site"], "saddle, eV": {"r²SCAN": 0.83, "PBEsol": 0.81, "RPBE": 0.78}, "r²SCAN Vineyard prefactor from form 1, THz": 11.0}, {"hop": 2, "from form": 3, "to form": 3, "moves": ["Si goes 5.04 Å, from Si's site to Si's site"], "saddle, eV": {"r²SCAN": 1.99, "PBEsol": 2.01, "RPBE": 1.87}, "r²SCAN Vineyard prefactor from form 1, THz": 110.0}, {"hop": 3, "from form": 3, "to form": 4, "moves": ["Si goes 2.91 Å, from Si's site to off the sites"], "saddle, eV": {"r²SCAN": 2.1, "PBEsol": 2.11, "RPBE": 1.96}, "r²SCAN Vineyard prefactor from form 1, THz": 110.0}], "directions": {"along [001]": {"the hops in one period of r²SCAN's route, each in some orientation and sense": [1, 1], "limiting hop": {"r²SCAN": 1, "PBEsol": 1, "RPBE": 1}, "migration barrier, eV": {"r²SCAN": 0.83, "PBEsol": 0.81, "RPBE": 0.78, "spread": "0.05 eV, or 6% of their mean size"}, "form 1 isn't on this route, whose barrier from its own lowest form is, in eV": {"r²SCAN": 0.73, "PBEsol": 0.68, "RPBE": 0.67}, "activation energy, with its formation, eV": {"r²SCAN": 2.27, "PBEsol": 2.14, "RPBE": 2.11, "spread": "0.16 eV, or 7% of their mean size"}, "rates": {"r²SCAN unstable mode, i THz": 3.3, "r²SCAN Vineyard prefactor from form 1, in the fixed cell, THz": 11.0, "log10 of the passages over one such saddle each way, per second, over the number of defects in the lowest form": {"100 °C": {"r²SCAN": 1.8, "PBEsol": 2.1, "RPBE": 2.5, "spread": 0.7}, "300 °C": {"r²SCAN": 5.8, "PBEsol": 5.9, "RPBE": 6.2, "spread": 0.4}, "400 °C": {"r²SCAN": 6.8, "PBEsol": 7.0, "RPBE": 7.2, "spread": 0.4}}}, "log10 of the defect's own diffusion coefficient at 300 °C, in cm²/s": {"r²SCAN": -9.8, "PBEsol": -9.7, "RPBE": -9.4}, "log10 of δD, in cm³/s": {"100 °C": {"r²SCAN": -40.6, "PBEsol": -38.8, "RPBE": -38.5, "spread": 2.1}, "300 °C": {"r²SCAN": -29.9, "PBEsol": -28.7, "RPBE": -28.5, "spread": 1.4}, "400 °C": {"r²SCAN": -26.9, "PBEsol": -25.9, "RPBE": -25.7, "spread": 1.2}}, "limiting saddle, in r²SCAN": {"moving atoms": [{"element": "Si", "off the straight line": 0.33, "neighbours": {"Ta": "1 at 2.45, 1 at 2.48, 1 at 2.71, 2 at 2.97"}, "Bader charge": -0.91}], "structure": {"elements, in order": "Si8Ta16Si15Ta20", "positions": [[1.899, 3.2782, 6.5], [0.633, 1.0927, 6.5], [-0.6078, 7.6491, 6.5], [-1.8738, 5.4636, 6.5], [6.9377, 3.2782, 6.5], [5.6717, 1.0927, 6.5], [4.4309, 7.6491, 6.5], [3.1649, 5.4636, 6.5], [-0.6204, 3.2782, 7.2539], [4.3864, 0.3779, 8.68], [1.9183, 1.8076, 8.68], [-0.6204, 3.2782, 10.1062], [-3.1272, 7.6491, 7.2539], [1.8796, 4.7488, 8.68], [-0.5885, 6.1785, 8.68], [-3.1272, 7.6491, 10.1062], [4.4183, 3.2782, 7.2539], [9.4251, 0.3779, 8.68], [6.957, 1.8076, 8.68], [4.4183, 3.2782, 10.1062], [1.9116, 7.6491, 7.2539], [6.9184, 4.7488, 8.68], [4.4503, 6.1785, 8.68], [1.9116, 7.6491, 10.1062], [0.622, 1.0906, 10.8799], [1.8954, 3.2888, 10.8799], [1.5862, 2.0, 15.4718], [-1.8809, 5.4674, 10.8848], [-0.6026, 7.6448, 10.8909], [-0.576, 7.5995, 15.4595], [-1.9028, 5.4783, 15.4159], [5.6781, 1.0904, 10.8909], [6.9309, 3.2826, 10.8848], [6.9105, 3.2959, 15.416], [5.7305, 1.0897, 15.4594], [3.1635, 5.4554, 10.9029], [4.4374, 7.6545, 10.9029], [4.4098, 7.6505, 15.3799], [3.1532, 5.4813, 15.3798], [3.1386, 1.1007, 11.5464], [0.5498, 2.6003, 13.0406], [-1.8954, 4.0167, 13.1004], [3.4044, 0.9466, 14.2209], [-0.5537, 3.2394, 15.5775], [0.6343, 5.4627, 11.6647], [-1.8975, 6.9392, 13.1207], [-4.3811, 8.4321, 13.1673], [0.6238, 5.4314, 14.4202], [-3.1311, 7.7918, 15.5395], [8.1863, 1.103, 11.6648], [5.6458, 2.5646, 13.1207], [3.1153, 3.9763, 13.1672], [8.2081, 1.1277, 14.4202], [4.2925, 3.2105, 15.5395], [5.6792, 5.4667, 11.6629], [3.1441, 6.9351, 13.0967], [0.7316, 8.3326, 13.1352], [5.6906, 5.46, 14.4384], [1.9144, 7.6474, 15.7174]]}}}, "across [001]": {"the hops in one period of r²SCAN's route, each in some orientation and sense": [2], "limiting hop": {"r²SCAN": 2, "PBEsol": 2, "RPBE": 2}, "migration barrier, eV": {"r²SCAN": 1.99, "PBEsol": 2.01, "RPBE": 1.87, "spread": "0.14 eV, or 7% of their mean size"}, "form 1 isn't on this route, whose barrier from its own lowest form is, in eV": {"r²SCAN": 1.89, "PBEsol": 1.87, "RPBE": 1.76}, "activation energy, with its formation, eV": {"r²SCAN": 3.43, "PBEsol": 3.33, "RPBE": 3.2, "spread": "0.23 eV, or 7% of their mean size"}, "rates": {"r²SCAN unstable mode, i THz": 3.2, "r²SCAN Vineyard prefactor from form 1, in the fixed cell, THz": 110.0, "log10 of the passages over one such saddle each way, per second, over the number of defects in the lowest form": {"100 °C": {"r²SCAN": -12.8, "PBEsol": -13.1, "RPBE": -11.2, "spread": 1.9}, "300 °C": {"r²SCAN": -3.4, "PBEsol": -3.6, "RPBE": -2.4, "spread": 1.2}, "400 °C": {"r²SCAN": -0.8, "PBEsol": -1.0, "RPBE": 0.0, "spread": 1.0}}}, "log10 of the defect's own diffusion coefficient at 300 °C, in cm²/s": {"r²SCAN": -18.5, "PBEsol": -18.7, "RPBE": -17.5}, "log10 of δD, in cm³/s": {"100 °C": {"r²SCAN": -54.7, "PBEsol": -53.5, "RPBE": -51.7, "spread": 3.0}, "300 °C": {"r²SCAN": -38.6, "PBEsol": -37.7, "RPBE": -36.6, "spread": 2.0}, "400 °C": {"r²SCAN": -34.1, "PBEsol": -33.4, "RPBE": -32.4, "spread": 1.7}}, "limiting saddle, in r²SCAN": {"moving atoms": [{"element": "Si", "off the straight line": 1.3, "neighbours": {"Si": "1 at 2.26", "Ta": "2 at 2.71, 1 at 2.97, 1 at 3.19"}, "Bader charge": -0.42}], "structure": {"elements, in order": "Si8Ta16Si15Ta20", "positions": [[1.899, 3.2782, 6.5], [0.633, 1.0927, 6.5], [-0.6078, 7.6491, 6.5], [-1.8738, 5.4636, 6.5], [6.9377, 3.2782, 6.5], [5.6717, 1.0927, 6.5], [4.4309, 7.6491, 6.5], [3.1649, 5.4636, 6.5], [-0.6204, 3.2782, 7.2539], [4.3864, 0.3779, 8.68], [1.9183, 1.8076, 8.68], [-0.6204, 3.2782, 10.1062], [-3.1272, 7.6491, 7.2539], [1.8796, 4.7488, 8.68], [-0.5885, 6.1785, 8.68], [-3.1272, 7.6491, 10.1062], [4.4183, 3.2782, 7.2539], [9.4251, 0.3779, 8.68], [6.957, 1.8076, 8.68], [4.4183, 3.2782, 10.1062], [1.9116, 7.6491, 7.2539], [6.9184, 4.7488, 8.68], [4.4503, 6.1785, 8.68], [1.9116, 7.6491, 10.1062], [0.6266, 1.1001, 10.8865], [1.9012, 3.2813, 10.8818], [0.5501, 0.9809, 15.2061], [-1.878, 5.4665, 10.903], [-0.6114, 7.6484, 10.8908], [-2.9708, 10.6827, 16.6074], [-1.8102, 5.426, 15.4037], [5.6784, 1.0934, 10.895], [6.9392, 3.2803, 10.8821], [6.919, 3.3044, 15.4438], [5.6165, 1.131, 15.352], [3.1716, 5.4605, 10.8936], [4.4281, 7.6476, 10.8632], [4.4224, 7.6304, 15.405], [3.135, 5.5037, 15.323], [3.1485, 1.0971, 11.5997], [0.6249, 2.5947, 13.118], [-1.8658, 3.9641, 13.1113], [3.1625, 1.0507, 14.309], [-0.4516, 3.2437, 15.6571], [0.6471, 5.4627, 11.6266], [-1.8519, 6.9237, 13.1629], [-4.3325, 8.3114, 13.0364], [0.653, 5.4217, 14.308], [-3.0117, 7.6482, 15.6305], [8.1959, 1.0919, 11.6584], [5.651, 2.5945, 13.1023], [3.1807, 3.9862, 13.1285], [8.1498, 1.1113, 14.4474], [4.2121, 3.2523, 15.6323], [5.6861, 5.4662, 11.6692], [3.1497, 6.974, 13.0805], [0.6608, 8.3651, 13.1264], [5.7019, 5.482, 14.4625], [1.793, 7.6695, 15.5516]]}}}}, "for reference, copper's vacancy on (111), calculated alike": {"migration barrier, eV": {"r²SCAN": 0.74, "PBEsol": 0.75, "RPBE": 0.63}, "activation energy, with its formation, eV": {"r²SCAN": 1.61, "PBEsol": 1.68, "RPBE": 1.35}}, "doubts": ["In r²SCAN the Ta vacancy on (110) forms for under 0.15 eV, so in equilibrium this face wouldn't stay as it was cut.", "Some of these results are doubtful; see the notes after them."], "notes_on_the_results": {"doubts": ["In r²SCAN the Si adatom on (110) forms for under 0.15 eV, so in equilibrium this face wouldn't stay as it was cut."]}, "run_times": ["r²SCAN relaxation of the crystal, and its stresses in each functional, in the DFT code (6 atoms): 77 s on 16 vCPUs (AMD EPYC).", "r²SCAN relaxation of the clean face in the DFT code (15 atoms): 16 s on 16 vCPUs (AMD EPYC).", "r²SCAN relaxation, 4 runs (59 to 60 atoms): 23 to 110 s each on 16 vCPUs (AMD EPYC, AMD EPYC 9755, Intel Xeon).", "r²SCAN single point, with a search for lower electronic states, in the DFT code (60 atoms): 1,074 s on 16 vCPUs (Intel Xeon).", "PBEsol single point, with a search for lower electronic states, in the DFT code, 8 runs (59 to 60 atoms): 14 to 20 s each on one H100.", "RPBE single point, with a search for lower electronic states, in the DFT code, 8 runs (59 to 60 atoms): 15 to 21 s each on one H100.", "r²SCAN vibrations in the DFT code (60 atoms): 30 s on one H100.", "search for forms and paths on a learned potential (59 atoms): 358 s on 16 vCPUs (AMD EPYC).", "r²SCAN single points on proposed structures in the DFT code, 2 runs (59 atoms): 19 to 24 s each on one H100.", "r²SCAN climbing-image elastic band in the DFT code, 3 runs (59 atoms): 27 to 49 s each on one H100.", "r²SCAN relaxation, 2 runs (59 atoms): 12 to 15 s each on one H100.", "r²SCAN single point, with a search for lower electronic states, in the DFT code, 7 runs (59 atoms): 24 to 58 s each on one H100.", "r²SCAN vibrations, for some of the atoms, in the DFT code, 8 runs (59 atoms): 83 to 115 s each on one H100."]}